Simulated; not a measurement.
{"formula": "Ni2Mn3O8", "space_group": "C2/m", "property": "surface energy and band edges", "of": {"face": "(1 1 0)", "termination": "O, with O at 0.22 Å and Ni at 0.49 Å beneath it as cut"}, "method": {"name": "r²SCAN+U (U = 2.4 eV on Ni and 1.7 eV on Mn) on a slab, with HSE06 for the band edges that are marked so", "program": "dft", "known_error": "Magnets with a gap are untested, and on ten faces of other crystals ionisation energies were on average 0.8 eV too low in r²SCAN and 0.4 eV off in HSE06, and up to 1.7 and 1.1 too low. No slab in those tests had a U."}, "notes": ["The slab was started in the crystal's magnetic order, and no other was tried at the face.", "The band edges are the crystal's own, and leave out the face's states in the gap.", "The moments are sizes, for each element's outermost atoms, however deep those lie. Each is within a sphere whose radius is about 0.4 of its atom's shortest bond, so a change in that bond at the face changes the value by that alone.", "The cut breaks 7.5 Mn–O (1.85 Å) and 7.5 Ni–O (1.99 Å) bonds per nm², for the two new faces together.", "With a U, the d or f electrons at a face may have several states, and no other was sought.", "The slab is bare and stoichiometric. A learned potential (PET-OMat) chose its cut and starting positions, from which r²SCAN+U relaxed it, with its middle held. A reconstruction may have been missed.", "The remaining notes are on the crystal's structure and ground state.", "In our tests on oxides, the gap in r²SCAN with a U missed measured ones by 0.5 eV on average, and was about as often too wide as too narrow.", "r²SCAN+U can choose the wrong magnetic order, or give one to a crystal that really has none."], "structure": {"cell": {"a": 9.403, "b": 5.69, "c": 4.875, "beta": 96.67}, "sites": [["Ni", "4i", 0.29, 0, 0.9431], ["Mn", "2a", 0, 0, 0], ["Mn", "4h", 0, 0.2563, 0.5], ["O", "4i", 0.1034, 0, 0.3501], ["O", "4i", 0.3916, 0, 0.617], ["O", "8j", 0.117, 0.2289, 0.8498]], "relaxed_in": "r²SCAN+U (U = 2.4 eV on Ni and 1.7 eV on Mn)", "starting_structure": "a calculated one, made by putting other elements into a structure from the Materials Project or the Crystallography Open Database and relaxing it with the learned potential PET-OMat", "slab": {"atoms": 65, "thickness_A": 24.3, "surface_cell": {"a": 4.88, "b": 5.5, "gamma": 84.3}}}, "values": {"surface_energy_J_per_m2": 1.44, "ionisation_energy_eV": 6.85, "electron_affinity_eV": 5.02, "ionisation_energy_hse06_eV": 7.5, "electron_affinity_hse06_eV": 4.64, "gap_at_face_eV": 1.07, "filled_surface_states_above_valence_top_eV": 0.42, "empty_surface_states_below_conduction_bottom_eV": 0.33, "tensile_surface_stress_averaged_over_directions_N_per_m": 0.7, "outer_atoms_move_out_from_slab_middle_A": {"O": 0.01}, "moment_within_spheres_of_topmost_atoms_μB": {"Ni": 1.6, "Mn": 2.41}, "their_moment_within_spheres_in_the_crystal_μB": {"Ni": 1.65, "Mn": 2.57}}, "ground_state": {"method": "r²SCAN+U", "program": "dft", "energy_above_hull_meV_per_atom": 29, "magnetic_order": "ferrimagnetic"}, "run_times": {"this_property": ["The learned potential PET-OMat, first guess at the structure, which DFT may not use (13 atoms): 12 s on 4 vCPUs (AMD EPYC).", "The learned potential PET-OMat, screening and relaxations of candidate slabs, 4 runs: from 87 s (at most 96 atoms, 1 face) to 5.2 min (at most 96 atoms, 13 faces) on 16 vCPUs, summing to 11 min.", "r²SCAN+U relaxation in a fixed cell, 6 runs (spin-polarised, cell with vacuum): from 38 s (39 atoms, 12 k-points, 4 steps) to 2.5 min (104 atoms, 9 k-points, 4 steps) on 16 vCPUs (Intel Xeon), summing to 9.7 min.", "r²SCAN+U single point, 9 runs (spin-polarised, cell with vacuum): from 28 s (39 atoms, 9 k-points) to 3.6 min (104 atoms, 9 k-points) on 16 vCPUs (Intel Xeon), summing to 13 min.", "r²SCAN+U single point, 3 runs (13 atoms, spin-polarised): from 22 s (90 k-points) to 27 s (120 k-points) on 4 vCPUs (Intel Xeon), summing to 72 s.", "r²SCAN+U single point with band energies, 3 runs (spin-polarised, cell with vacuum): from 2.8 min (65 atoms, 20 k-points, bands at 28 k-points) to 3.9 min (104 atoms, 9 k-points, bands at 20 k-points) on 16 vCPUs (Intel Xeon), summing to 10 min.", "r²SCAN+U single point with band energies (13 atoms, 50 k-points, bands at 1 k-point, spin-polarised): 16 s on 4 vCPUs (Intel Xeon).", "HSE06 single point with band energies (13 atoms, 50 k-points, bands at 6 k-points, spin-polarised): 71 s on 16 vCPUs (Intel Xeon).", "HSE06 single point, 3 runs (spin-polarised, cell with vacuum): from 2.6 min (39 atoms, 9 k-points) to 6.2 min (65 atoms, 4 k-points) on 16 vCPUs (Intel Xeon), summing to 13 min.", "Together these used 16 vCPU-hours.", "These runs were for 3 cuts of its faces together."]}}